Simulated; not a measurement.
{"formula": "LiNpSnCl6", "space_group": "P-31c", "property": "relaxed structure and formation energy", "method": {"name": "r²SCAN+rVV10", "program": "dft", "known_error": "On compounds of Pa to Cm in our tests, with or without rVV10, it missed over 50 measured formation enthalpies by 0.07 to 0.08 eV per atom and 147 volumes by 2.2% on average."}, "notes": ["A learned potential took the relaxation's first steps, and DFT finished it. No distortion of lower symmetry was looked for, except any that an order of spins or orbitals brings, so the crystal may be unstable against one.", "The values with spin–orbit coupling rest on a further run, with no atom moved and the spins started along c. All the others leave it out. With Pa to Cm we haven't tested the coupling's effect on the formation energy against measurement, and it can differ much between functionals and between programs.", "The hull is built from a list of measured and predicted phases of these elements, in the same method. Most of those were relaxed by a learned potential and then loosely by DFT, which in a few left the potential's cell as it was.", "In our tests the cohesive energies of Th to Cm missed by up to 1 eV per atom.", "Through its 6 Cl, Li shares edges with 3 Np, and corners with 6 Sn. Through its 6 Cl, Np shares edges with 3 Li, and corners with 6 Sn. Through its 6 Cl, Sn shares corners with 6 Li and 6 Np.", "The formation energy is relative to bcc Li, α-Np, grey Sn and Cl₂ molecules.", "Our list of phases has no other structure of this formula, so none was compared.", "A partly filled 5f shell has several states in r²SCAN, and a calculation can end in one that is up to 0.1 eV per atom above the lowest, with another gap and another ranking of the magnetic orders.", "The moments on neptunium are the spins alone, without the orbital moment, which opposes the spin and is usually as large or larger. The real moments on neptunium, and their order, may be quite different, or they may vanish.", "Neptunium has no stable isotope, so this crystal is radioactive.", "With spin–orbit coupling a gap in r²SCAN+rVV10 is usually too narrow, so it needn't be nearer the real one than the gap without.", "r²SCAN+rVV10 can choose the wrong magnetic order, or give one to a crystal that really has none."], "caution": "Some of these results are doubtful; see the notes after them.", "structure": {"cell": {"a": 6.757, "c": 12.224}, "sites": [["Li", "2c", "1/3", "2/3", 0.25], ["Np", "2d", "2/3", "1/3", 0.25], ["Sn", "2b", 0, 0, 0], ["Cl", "12i", 0.0201, 0.3596, 0.1286]], "relaxed_in": "r²SCAN+rVV10", "before_relaxation": {"source": "a calculated one from the Alexandria database", "space_group": "P-31c", "cell": {"a": 6.828, "c": 12.518}, "sites": [["Li", "2c", "1/3", "2/3", 0.25], ["Np", "2d", "2/3", "1/3", 0.25], ["Sn", "2b", 0, 0, 0], ["Cl", "12i", 0.0131, 0.3545, 0.1312]]}}, "values": {"formation_energy_eV_per_atom": -1.922, "energy_above_hull_meV_per_atom": 82, "cohesive_energy_eV_per_atom": 3.91, "band_gap_eV": 1.81, "gap_is_direct": false, "least_direct_gap_eV": 1.83, "density_g_per_cm3": 3.95, "volume_Å3_per_atom": 26.85, "magnetic_order": "ferromagnetic", "kind_of_order_is_decided_in_this_method": false, "net_moment_μB_per_formula_unit": 4.0, "formation_energy_with_spin_orbit_eV_per_atom": -1.892, "band_gap_with_spin_orbit_eV": 1.67, "dimensions_of_bonding": 3, "is_polar": false, "nearest_neighbours_Å": {"Li–Cl": 2.57, "Np–Cl": 2.74, "Sn–Cl": 2.84}, "neighbours": {"Li": "6 Cl at 2.57 Å [LiCl₆ octahedron]", "Np": "6 Cl at 2.74 Å [NpCl₆ octahedron, angles 82 to 93°]", "Sn": "6 Cl at 2.84 Å [SnCl₆ octahedron]", "Cl": "1 Li at 2.57 Å, 1 Np at 2.74 Å and 1 Sn at 2.84 Å"}, "shortest_distances_of_other_pairs_Å": {"Li–Np": 3.9}, "lowest_mixture_of_other_formulas": [{"formula": "NpCl3", "space_group": "P6_3/m", "share_of_atoms": 0.444, "formation_energy_eV_per_atom": -2.533, "structure_is_from": "the Materials Project"}, {"formula": "SnCl2", "space_group": "Pnma", "share_of_atoms": 0.333, "formation_energy_eV_per_atom": -1.218, "structure_is_from": "the Materials Project"}, {"formula": "LiCl", "space_group": "Fm-3m", "share_of_atoms": 0.222, "formation_energy_eV_per_atom": -2.126, "structure_is_from": "the Materials Project"}], "energy_above_that_mixture_meV_per_atom": 82}, "notes_on_the_results": {"notes": ["The magnetic order is undecided, since the lowest states are too close to rank with confidence.", "The gap depends on the order: in r²SCAN+rVV10 and on the same k-points, another state, with opposed spins and no net moment, has a gap that is 0.07 eV wider.", "A distortion to a lower symmetry strains the crystal by up to 0.9% and shifts atoms by up to 0.03 Å, which is averaged out in the structure that is given.", "The band gap is indirect, from a point near k = (0.32, −0.16, 0.03) to M. Both edges of the gap belong to the majority spin. The least direct gap within one spin lies at M. r²SCAN puts the filled 5f levels of neptunium too high and the empty ones too low, so the real gap may be much wider than r²SCAN's, as it was by 1.5 to 2 eV in our tests of three dioxides. Here k is in the reciprocal axes of the conventional cell."]}, "run_times": {"relaxation_and_ground_state": ["The learned potential PET-OMat, first guess at the structure, which DFT may not use (18 atoms): 9 s on 4 vCPUs (AMD EPYC).", "r²SCAN+rVV10 single point, 4 runs (18 atoms, spin-polarised): from 71 s (18 k-points, light settings) to 2.5 min (32 k-points) on 4 vCPUs (Intel Xeon), summing to 7.3 min.", "r²SCAN+rVV10 single point, 12 runs (spin-polarised): from 41 s (36 atoms, 16 k-points, light settings) to 34 min (36 atoms, 54 k-points) on 16 vCPUs, summing to 73 min.", "r²SCAN+rVV10 relaxation (18 atoms, 75 k-points, spin-polarised, 10 steps): 4.5 min on 16 vCPUs (Intel Xeon).", "r²SCAN+rVV10 relaxation (36 atoms, 12 k-points, spin-polarised, 7 steps): 9.2 min on 32 vCPUs (Intel Xeon).", "r²SCAN+rVV10 relaxation, with its SCF unconverged (36 atoms, 12 k-points, spin-polarised): 4.1 min on 16 vCPUs (Intel Xeon).", "r²SCAN+rVV10 single point with band energies, 3 runs (18 atoms, spin-polarised): from 76 s (18 k-points, bands at 17 k-points) to 3.2 min (96 k-points, bands at 58 k-points) on 16 vCPUs (Intel Xeon), summing to 6.9 min.", "r²SCAN+rVV10+SOC single point with band energies, 2 runs (18 atoms, 18 k-points): 4.6 min (bands at 17 k-points) and 9.7 min (with a search for the band edges over many further k-points) on 16 vCPUs.", "Together these used 33 vCPU-hours."]}}